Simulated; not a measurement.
{"formula": "HfMnNiAl5", "space_group": "I4mm", "property": "magnetic ordering temperature, exchange couplings and magnons", "method": {"name": "r²SCAN linear response, with a classical Monte Carlo", "program": "The DFT code and UppASD 6.0.2"}, "notes": ["The spins are turned slightly, with all the electrons free to relax, and the energy is mapped on E = −Σ J e·e over pairs of unit vectors, so a positive J favours parallel spins.", "The Curie–Weiss temperature is much rougher than an ordering temperature, and can have the wrong sign where couplings compete.", "A coupling's neighbours are the number of such pairs that an atom of its first site has, on average.", "The values leave out spin–orbit coupling.", "The remaining notes are on the crystal's structure and ground state.", "r²SCAN can give a metal moments that are too large, or that the real one lacks, and can choose the wrong order."], "caution": "Some of these results are doubtful; see the notes after them.", "structure": {"cell": {"a": 3.987, "c": 14.912}, "sites": [["Hf", "2a", 0, 0, 0], ["Mn", "2a", 0, 0, 0.2406], ["Ni", "2a", 0, 0, 0.7548], ["Al", "2a", 0, 0, 0.4924], ["Al", "4b", 0, 0.5, 0.1386], ["Al", "4b", 0, 0.5, 0.354]], "relaxed_in": "r²SCAN", "starting_structure": "a calculated one from the Open Quantum Materials Database"}, "values": {"curie_temperature_K": 470, "mean_field_temperature_K": 602, "curie_weiss_temperature_K": 602, "model_keeps_the_order": true, "magnon_bandwidth_meV": 129, "mean_spins_with_what_they_induce_μB": {"Mn": 3.2}, "chief_couplings": [{"pair": "Mn–Mn", "distance_Å": 3.99, "neighbours": 4, "J_meV": 18.7}, {"pair": "Mn–Mn", "distance_Å": 5.64, "neighbours": 4, "J_meV": 11.2}, {"pair": "Mn–Mn", "distance_Å": 7.97, "neighbours": 12, "J_meV": 2.2}, {"pair": "Mn–Mn", "distance_Å": 8.92, "neighbours": 8, "J_meV": -1.9}, {"pair": "Mn–Mn", "distance_Å": 9.76, "neighbours": 16, "J_meV": 2.2}, {"pair": "Mn–Mn", "distance_Å": 12.61, "neighbours": 16, "J_meV": -0.49}, {"pair": "Mn–Mn", "distance_Å": 12.61, "neighbours": 8, "J_meV": -0.03}]}, "ground_state": {"method": "r²SCAN", "program": "dft", "energy_above_hull_meV_per_atom": 60, "magnetic_order": "ferromagnetic"}, "notes_on_the_results": {"notes": ["In this calculation it is a metal. The moment on Ni (0.18 μB) counts as induced, and not as a spin. Induced moments are by Hirshfeld's partitioning.", "All of one atom's couplings add up to: Mn +156 meV. The model fades them out between 12 and 24 Å, and each sum is of the faded ones, though the chief couplings are given whole.", "In the model this order is stable against every small turn, so no spiral, canting or other order lies lower.", "The magnons are from linear spin-wave theory without anisotropy, and the stiffness D of ħω = Dq² is 406 meV Å², the geometric mean of three principal values that run from 290 to 820. That is an exchange stiffness A of 4.4 pJ/m. But the long waves depend too much on distant couplings for that to be given as a value. The higher magnons would be broadened by the electrons' spin flips.", "The response is on a k-mesh of 1,125 points, with a smearing of 0.1 eV.", "A metal's distant couplings converge slowly. In our test on 142 metals of up to 16 atoms, by the force theorem, a k-mesh 1.5 times as fine, with the couplings faded out by 36 Å, changed the mean-field temperature by a median 1%. It changed those stiffnesses and magnon speeds that we would give as values by a median 3%, and one in ten by over 14%, and it reversed the order's stability against small turns in 9 of the metals."]}, "run_times": {"this_property": ["r²SCAN single point (8 atoms, 147 k-points, spin-polarised, light settings): 6 s on 4 vCPUs (Intel Xeon).", "r²SCAN single point with exchange couplings (8 atoms, 1,125 k-points, spin-polarised): 9.8 min on 8 vCPUs (Intel Xeon).", "UppASD, classical Heisenberg Monte Carlo temperature scan with the model's ground state and spin waves (1 spin and 253 couplings per cell, supercells of some thousands of spins): 4.2 min on 2 vCPUs (AMD EPYC).", "Together these used 87 vCPU-minutes."]}}